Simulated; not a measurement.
{"formula": "Ni2AlSi", "space_group": "P4/mmm", "property": "plasma frequency and Fermi velocity", "method": {"name": "r²SCAN", "program": "The DFT code and BoltzTraP2 26.3.1", "known_error": "In our tests on 28 metals, its plasma frequencies missed the measured ones by 13% in the median and were mostly too high, most of all in the magnets Fe and FeSn, at 1.7 and 2.6 times the measured."}, "notes": ["BoltzTraP2 interpolated the bands from 400 irreducible k-points. The sums over the Fermi surface are at 300 K, without spin–orbit coupling. The plasma frequency is Drude's, unscreened. All electrons are taken to have one mean free path λ, which isn't calculated. Correlations that make electrons heavier are left out."], "values": {"plasma_frequency_eV": 6.3, "rms_fermi_velocity_1e5_m_per_s": 8.59, "resistivity_times_mean_free_path_1e-16_ohm_m2": 10.8, "lowest_plasma_frequency_eV": 5.34, "highest_plasma_frequency_eV": 6.72, "resistivity_times_mean_free_path_along_best_axis_1e-16_ohm_m2": 9.41, "resistivity_times_mean_free_path_along_worst_axis_1e-16_ohm_m2": 15.5}, "structure": {"cell": {"a": 2.799, "c": 5.758}, "sites": [["Ni", "2g", 0, 0, 0.2744], ["Al", "1c", 0.5, 0.5, 0], ["Si", "1d", 0.5, 0.5, 0.5]], "relaxed_in": "r²SCAN", "starting_structure": "a calculated one from the Alexandria database"}, "ground_state": {"method": "r²SCAN", "program": "dft", "energy_above_hull_meV_per_atom": 49, "magnetic_order": "none"}, "notes_on_the_results": {"notes": ["The plasma frequency is 6.72 eV in the ab plane and 5.34 along c, with a root mean square of 6.30. On their own k-mesh, these sums have 0.23 states per eV and atom at the Fermi level.", "The resistivity times λ is 9.41 × 10⁻¹⁶ Ω m² in the ab plane and 15.5 along c, with a harmonic mean of 10.8.", "The remaining notes are on the crystal's structure and ground state.", "The crystal lies 49 meV per atom above another structure of this formula, one from Alexandria in space group P6_3/mmc."]}, "run_times": {"this_property": ["r²SCAN single point with band energies, 3 runs (4 atoms, 968 k-points): from 11 s (bands at 164 k-points) to 18 s (bands at 320 k-points) on 4 vCPUs (Intel Xeon), summing to 41 s.", "BoltzTraP2, band interpolation and Boltzmann transport, 2 runs (4 atoms, 2 bands): 5 s (400 irreducible k-points) and 6 s (164 irreducible k-points) on 4 vCPUs (AMD EPYC).", "Together these used 3.5 vCPU-minutes."]}}